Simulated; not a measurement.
{"material": "amorphous SiO₂/largely crystalline HfO₂ with an oxide layer of 50% W and 50% Zr, at 10.9×10¹⁴ cations/cm²", "family": "thinner and thicker dipole layers between amorphous silica and largely crystalline hafnia", "design": {"dopant": "Zr", "codopant": "W", "share": 50, "cations": 12}, "added_cations_1e14_per_cm2": {"W": 5.44, "Zr": 5.44}, "method": "Learned potentials made this structure. NEP89 quenched the two films, and PET-MAD relaxed them, and then, with every mass set to 25 u, melted the middle of the stack at 5000 K, held it at 3200 K for 4.5 ps, cooled it to 1400 K in 9 ps and then to 100 K, and relaxed it. r²SCAN at 500 eV (PAW, Γ point, dipole correction) then relaxed it for up to 12 steps, towards 0.12 eV/Å. Atoms tagged 0 stayed where the potentials put them, and those tagged 2 moved as one body. The undoped stacks' and crystalline oxides' values were calculated beforehand in the DFT code, with the same PAW files. A threshold shift is the vacuum step of a blank, which is the same stack with a layer of HfO₂, less this stack's. The blank's layer has as many cations as this one. What HSE06 adds to the blank is taken from a blank with eight. No cell was tested for whether bonds still join the silica to the hafnia.", "check_against_measurements": "At this dose the method failed its check. With La, Al and Y, mean shifts from the blank were 0.37 V off, where predicting no shift gives 0.29, though the three came out in the measured order. From the stack with no layer, which wasn't the check's zero, they were 0.20 V off. The measured values were interpolated or scaled from other doses, and the other elements and quantities are unchecked at this one. No measured shift was compared for W. No measured shift was compared for Zr.", "limits": "There is no silicon channel, gate metal or fixed charge, and the layer was put at the interface by hand. The potentials have no explicit long-range electrostatics. PET-MAD's energies favour large dipoles more than r²SCAN's do, so it probably exaggerates differences between layers. The slab's free faces can set its gap. The melt's height is fixed by an assumed volume for each oxide, which the added thickness mostly repeats.", "note": "This is one small glass. Its step scatters from glass to glass by 0.6 to 1.2 V, depending on the layer, so only the mean of many is a prediction. A state's shares are as the DFT code divides it among the atoms, and another division would give other shares.", "zero_of_the_shifts": "The blank only adds HfO₂ to HfO₂, which should shift nothing, yet its vacuum step lies 0.41 ± 0.05 V from that of the stack with no layer, for an unknown cause. So the zero of these shifts is unsure by about that much, and those from the blank were mostly more negative than the measured ones. This layer's mean shift is negative from the blank and positive from the stack with no layer, so the calculation doesn't show which way it moves a threshold.", "threshold_shift_of_all_cells_V": {"mean": -0.16, "standard_error": 0.068, "cells": 128, "mean_from_the_stack_with_no_layer": 0.25}, "r2SCAN": {"vacuum_step_hafnia_less_silica_eV": -2.453, "slab_gap_eV": 1.817, "highest_filled_state_shares": {"O": 0.95, "Si": 0.05, "Hf": 0.0, "W": 0.0, "Zr": 0.0}, "lowest_empty_state_shares": {"O": 0.4, "Si": 0.01, "Hf": 0.01, "W": 0.58, "Zr": 0.01}, "threshold_shift_V": -0.094, "largest_force_left_eV_per_angstrom": 0.281, "dopants": {"W": {"effective_coordination_number": 4.31, "oxygen_bond_angstrom": 1.821, "share_of_its_oxygens_on_Si": 0.27, "share_of_its_oxygens_on_Hf": 0.27}, "Zr": {"effective_coordination_number": 5.94, "oxygen_bond_angstrom": 2.112, "share_of_its_oxygens_on_Si": 0.19, "share_of_its_oxygens_on_Hf": 0.58}}, "Si_O_Si_bridges": 41, "oxygens_on_one_Si": 14, "O_O_bonds": 0}, "structure_from_the_learned_potentials": {"cell_angstrom": [10.5, 10.5, 32.0], "elements": "O O Si O O O O Si Si O O Si O O O Si O O Si Si Si O O Si O O O Si O O Si Si O O O O O Si Si O O O Si Si O O Si O O Si O O O O O O O O O Si O Si Si O O O O Si Si O O Si Hf O O O Hf Hf O O O Hf O Hf O Hf Hf O O Hf Hf O O O O Hf O O O O Hf Hf O Hf Hf O O O O O O O O O Hf Hf Hf Hf O O O O O Hf O O Hf O O O O Hf O O O Hf Hf O O O Hf O O O W Zr O Zr O O O W O O O O O W O Zr O O O O O O Zr O O O O O W O O O W O O Zr W Zr O O O O", "tags": "100010111010110001101101111100110011101101010001000101011110010100001000112212121111212222222122211212122112112211121222122111111112122211221221111111111111111111111111111111111111111111", "positions_angstrom": [[0.019, 9.269, 14.209], [0.514, 7.755, 8.213], [7.578, 5.099, 6.251], [5.448, 2.96, 7.605], [9.995, 8.901, 11.617], [6.96, 9.418, 6.034], [9.832, 6.646, 9.951], [7.22, 0.571, 12.466], [3.082, 0.313, 9.755], [1.35, 4.02, 5.667], [4.355, 5.256, 17.276], [0.034, 3.964, 6.651], [1.984, 1.106, 10.682], [2.672, 10.459, 16.033], [3.249, 5.728, 5.897], [6.077, 6.374, 8.505], [7.47, 6.648, 5.677], [8.533, 0.091, 13.304], [9.95, 9.938, 12.858], [3.808, 7.034, 6.661], [6.2, 2.065, 14.917], [2.164, 9.63, 12.417], [5.039, 7.69, 5.832], [5.843, 8.733, 13.777], [9.548, 3.261, 11.533], [8.349, 9.067, 9.658], [7.577, 0.825, 10.89], [3.584, 8.97, 11.931], [6.71, 7.757, 7.938], [0.316, 5.029, 7.843], [7.989, 0.155, 9.433], [0.003, 7.727, 14.692], [4.504, 6.445, 8.035], [2.979, 3.756, 7.738], [2.092, 3.941, 18.564], [0.22, 0.813, 12.522], [2.518, 1.575, 13.38], [4.164, 3.02, 8.562], [1.779, 0.683, 12.203], [8.041, 5.087, 13.058], [4.05, 3.232, 5.414], [1.94, 5.93, 9.597], [5.555, 2.891, 5.999], [9.102, 7.959, 10.601], [9.461, 0.794, 8.845], [3.743, 1.508, 8.971], [9.966, 0.881, 7.316], [4.097, 10.123, 10.844], [0.534, 10.145, 7.003], [2.902, 4.169, 6.147], [2.411, 9.718, 8.742], [5.784, 6.168, 10.06], [6.595, 4.036, 5.487], [6.06, 3.517, 15.711], [0.008, 2.388, 7.039], [4.278, 8.729, 13.408], [8.027, 7.291, 11.608], [3.547, 7.636, 11.121], [1.278, 6.963, 14.039], [0.559, 6.25, 8.854], [9.084, 4.483, 6.085], [7.898, 6.737, 13.091], [1.488, 8.949, 7.657], [4.288, 3.868, 9.914], [8.576, 0.774, 6.505], [6.12, 1.372, 5.824], [6.996, 5.216, 7.786], [7.029, 0.372, 6.76], [2.045, 5.548, 13.732], [2.605, 8.134, 6.771], [6.599, 0.377, 8.384], [6.583, 7.89, 6.314], [1.55, 2.131, 20.513], [2.949, 8.877, 22.736], [6.534, 5.487, 26.578], [1.615, 0.239, 24.772], [4.386, 3.599, 22.483], [2.726, 8.986, 25.054], [5.859, 3.656, 21.026], [9.392, 3.737, 24.573], [9.542, 2.877, 16.921], [0.397, 7.108, 18.086], [0.324, 8.893, 19.068], [9.633, 3.79, 22.457], [4.092, 1.989, 26.542], [1.564, 8.97, 20.936], [0.14, 0.235, 26.159], [4.145, 0.239, 24.578], [9.341, 1.988, 26.533], [2.729, 1.988, 25.062], [7.976, 5.486, 25.05], [9.339, 5.491, 26.529], [6.536, 8.982, 26.578], [3.11, 1.977, 23.017], [1.283, 1.987, 26.586], [5.391, 0.233, 26.163], [4.143, 3.736, 24.578], [0.264, 9.004, 22.536], [8.225, 7.188, 20.962], [6.862, 3.734, 24.771], [4.369, 7.318, 22.386], [5.39, 7.234, 26.156], [3.008, 5.51, 22.934], [5.39, 3.735, 26.164], [7.978, 1.986, 25.056], [8.232, 5.46, 22.873], [0.301, 5.449, 22.778], [1.613, 3.737, 24.772], [5.485, 5.586, 22.546], [5.69, 7.402, 20.643], [9.39, 7.235, 24.567], [6.862, 0.235, 24.768], [3.205, 6.892, 20.704], [0.147, 1.972, 19.049], [7.086, 2.074, 21.079], [0.138, 3.736, 26.161], [7.13, 8.893, 21.106], [2.726, 5.488, 25.056], [1.282, 5.489, 26.58], [9.394, 0.24, 24.571], [5.608, 8.015, 17.738], [4.14, 7.234, 24.572], [6.535, 1.983, 26.582], [4.303, 0.296, 22.516], [8.285, 2.08, 22.81], [0.337, 2.058, 22.377], [9.766, 0.313, 22.526], [5.603, 1.818, 22.608], [2.953, 3.646, 21.048], [2.94, 0.336, 20.992], [5.512, 0.424, 20.455], [0.137, 7.236, 26.153], [8.239, 8.889, 22.9], [1.609, 7.237, 24.761], [4.093, 8.984, 26.528], [7.976, 8.985, 25.048], [6.835, 5.525, 21.08], [6.275, 9.231, 15.251], [6.86, 7.236, 24.761], [1.284, 8.983, 26.578], [9.629, 7.192, 22.455], [9.342, 8.987, 26.524], [4.091, 5.489, 26.534], [7.659, 4.254, 17.866], [4.092, 0.235, 19.213], [1.782, 5.406, 21.33], [7.698, 9.394, 19.007], [3.722, 5.732, 10.523], [0.444, 0.208, 20.742], [6.481, 7.23, 13.649], [0.656, 7.12, 20.931], [9.382, 1.527, 15.868], [0.562, 1.349, 15.342], [8.113, 1.865, 19.285], [9.032, 2.657, 14.259], [5.546, 9.096, 22.463], [8.323, 3.916, 20.806], [2.339, 4.762, 17.019], [9.806, 5.669, 18.839], [9.423, 3.692, 18.974], [2.935, 5.353, 12.439], [5.158, 0.208, 17.748], [0.684, 5.201, 16.674], [2.393, 6.573, 18.013], [5.871, 5.43, 19.147], [6.572, 1.846, 13.314], [6.686, 9.547, 17.176], [2.765, 5.099, 15.105], [7.344, 1.266, 15.771], [8.342, 0.148, 21.092], [5.363, 2.756, 18.39], [0.622, 4.573, 13.492], [2.818, 1.446, 15.222], [9.159, 0.113, 17.044], [9.122, 7.105, 14.078], [6.329, 9.745, 12.59], [9.48, 3.934, 13.078], [2.878, 1.452, 18.84], [4.668, 1.483, 15.054], [4.44, 6.892, 18.839], [5.909, 4.13, 17.555], [9.427, 0.191, 19.175], [0.379, 3.926, 20.695], [10.409, 7.733, 16.298], [3.422, 9.062, 19.22], [2.606, 2.864, 16.305]]}, "structure_after_r2SCAN": {"cell_angstrom": [10.5, 10.5, 32.0], "elements": "O O Si O O O O Si Si O O Si O O O Si O O Si Si Si O O Si O O O Si O O Si Si O O O O O Si Si O O O Si Si O O Si O O Si O O O O O O O O O Si O Si Si O O O O Si Si O O Si Hf O O O Hf Hf O O O Hf O Hf O Hf Hf O O Hf Hf O O O O Hf O O O O Hf Hf O Hf Hf O O O O O O O O O Hf Hf Hf Hf O O O O O Hf O O Hf O O O O Hf O O O Hf Hf O O O Hf O O O W Zr O Zr O O O W O O O O O W O Zr O O O O O O Zr O O O O O W O O O W O O Zr W Zr O O O O", "tags": "100010111010110001101101111100110011101101010001000101011110010100001000112212121111212222222122211212122112112211121222122111111112122211221221111111111111111111111111111111111111111111", "positions_angstrom": [[-0.143, 8.974, 14.105], [0.514, 7.755, 8.213], [7.578, 5.099, 6.251], [5.448, 2.96, 7.605], [9.895, 8.745, 11.528], [6.96, 9.418, 6.034], [9.804, 6.552, 9.898], [7.152, 0.298, 12.346], [3.057, 0.326, 9.736], [1.35, 4.02, 5.667], [4.308, 4.998, 16.846], [0.034, 3.964, 6.651], [1.889, 1.063, 10.62], [2.507, 10.254, 15.938], [3.249, 5.728, 5.897], [6.077, 6.374, 8.505], [7.47, 6.648, 5.677], [8.46, -0.067, 13.316], [9.864, 9.732, 12.781], [3.808, 7.034, 6.661], [5.996, 1.799, 14.677], [2.094, 9.527, 12.331], [5.039, 7.69, 5.832], [5.842, 8.404, 13.497], [9.528, 2.936, 11.168], [8.389, 9.018, 9.49], [7.623, 0.683, 10.852], [3.552, 8.949, 11.86], [6.71, 7.757, 7.938], [0.316, 5.029, 7.843], [8.01, 0.108, 9.363], [-0.24, 7.401, 14.487], [4.504, 6.445, 8.035], [2.979, 3.756, 7.738], [2.107, 4.172, 18.459], [0.101, 0.609, 12.418], [2.372, 1.484, 13.28], [4.164, 3.02, 8.562], [1.669, 0.573, 12.112], [7.952, 4.819, 12.527], [4.05, 3.232, 5.414], [1.955, 5.956, 9.55], [5.555, 2.891, 5.999], [9.032, 7.875, 10.448], [9.461, 0.794, 8.845], [3.743, 1.508, 8.971], [9.966, 0.881, 7.316], [4.058, 10.161, 10.853], [0.534, 10.145, 7.003], [2.902, 4.169, 6.147], [2.411, 9.718, 8.742], [5.798, 6.147, 10.051], [6.595, 4.036, 5.487], [5.981, 3.318, 15.269], [0.008, 2.388, 7.039], [4.275, 8.723, 13.324], [7.89, 7.203, 11.348], [3.608, 7.63, 11.04], [1.077, 6.7, 13.856], [0.559, 6.25, 8.854], [9.084, 4.483, 6.085], [7.735, 6.445, 12.731], [1.488, 8.949, 7.657], [4.323, 3.853, 9.908], [8.576, 0.774, 6.505], [6.12, 1.372, 5.824], [6.996, 5.216, 7.786], [7.029, 0.372, 6.76], [1.867, 5.33, 13.461], [2.605, 8.134, 6.771], [6.599, 0.377, 8.384], [6.583, 7.89, 6.314], [1.481, 1.631, 20.151], [2.951, 8.424, 22.257], [6.554, 5.03, 26.085], [1.635, -0.218, 24.279], [4.371, 3.168, 21.998], [2.746, 8.529, 24.561], [5.822, 3.245, 20.536], [9.412, 3.28, 24.08], [9.378, 2.473, 16.508], [0.253, 6.693, 17.813], [0.231, 8.557, 18.614], [9.639, 3.357, 21.978], [4.112, 1.532, 26.049], [1.549, 8.551, 20.43], [0.159, -0.222, 25.666], [4.165, -0.218, 24.085], [9.36, 1.531, 26.04], [2.749, 1.531, 24.57], [7.996, 5.029, 24.557], [9.359, 5.034, 26.036], [6.555, 8.525, 26.085], [3.105, 1.509, 22.544], [1.303, 1.53, 26.093], [5.41, -0.224, 25.67], [4.162, 3.279, 24.086], [0.267, 8.512, 22.026], [8.22, 6.766, 20.494], [6.881, 3.277, 24.278], [4.351, 6.866, 21.888], [5.409, 6.777, 25.663], [3.023, 5.054, 22.388], [5.41, 3.278, 25.671], [7.998, 1.529, 24.562], [8.252, 5.023, 22.394], [0.324, 5.026, 22.186], [1.632, 3.28, 24.279], [5.514, 5.167, 22.076], [5.683, 7.002, 20.19], [9.409, 6.778, 24.074], [6.882, -0.222, 24.275], [3.216, 6.469, 20.19], [0.137, 1.531, 18.583], [7.062, 1.665, 20.619], [0.157, 3.279, 25.668], [7.118, 8.46, 20.64], [2.746, 5.031, 24.563], [1.302, 5.032, 26.087], [9.414, -0.217, 24.078], [5.576, 7.774, 17.349], [4.16, 6.777, 24.079], [6.554, 1.526, 26.089], [4.288, -0.151, 22.025], [8.271, 1.639, 22.344], [0.306, 1.594, 21.97], [9.714, -0.167, 22.053], [5.592, 1.38, 22.118], [2.911, 3.107, 20.624], [2.865, -0.126, 20.545], [5.42, 0.026, 19.96], [0.157, 6.779, 25.66], [8.265, 8.479, 22.414], [1.629, 6.78, 24.268], [4.112, 8.527, 26.035], [7.996, 8.528, 24.555], [6.822, 5.102, 20.592], [6.468, 8.819, 14.914], [6.88, 6.779, 24.268], [1.304, 8.526, 26.085], [9.658, 6.723, 21.944], [9.361, 8.53, 26.03], [4.11, 5.032, 26.04], [7.608, 3.872, 17.442], [4.013, -0.135, 18.731], [1.829, 4.917, 20.682], [7.684, 8.991, 18.584], [3.736, 5.722, 10.422], [0.388, -0.226, 20.309], [6.272, 6.843, 13.281], [0.666, 6.677, 20.266], [9.213, 1.163, 15.412], [0.451, 1.05, 15.046], [8.056, 1.452, 18.813], [8.87, 2.465, 13.91], [5.55, 8.681, 21.994], [8.282, 3.466, 20.368], [2.257, 4.608, 16.695], [9.65, 5.23, 18.501], [9.367, 3.252, 18.532], [2.831, 5.268, 12.226], [5.054, -0.116, 17.271], [0.555, 4.839, 16.378], [2.303, 6.458, 17.38], [5.848, 5.102, 18.69], [6.339, 1.495, 13.101], [6.717, 9.336, 16.782], [2.625, 4.826, 14.799], [7.121, 0.977, 15.535], [8.284, -0.255, 20.625], [5.295, 2.444, 17.909], [0.492, 4.337, 13.146], [2.613, 1.246, 15.128], [8.996, -0.261, 16.584], [8.918, 6.794, 13.784], [6.447, 9.359, 12.314], [9.375, 3.67, 12.674], [2.849, 1.16, 18.479], [4.456, 1.297, 14.906], [4.413, 6.612, 18.339], [5.862, 3.846, 17.138], [9.403, -0.215, 18.721], [0.338, 3.423, 20.227], [10.075, 7.312, 16.076], [3.321, 8.688, 18.748], [2.424, 2.654, 16.247]]}, "run_times": ["melt and quench of 2 cells with the learned potential PET-MAD, 64 runs (186 atoms): 4,592 to 6,851 s each on 4 vCPUs (AMD EPYC).", "r²SCAN relaxation, 128 runs (186 atoms): 148 to 1,033 s each on 16 vCPUs (AMD EPYC, Intel Xeon).", "HSE06 single point, 4 runs (186 atoms): 611 to 1,264 s each on 16 vCPUs (AMD EPYC, Intel Xeon)."]}